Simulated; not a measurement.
{"material": "amorphous SiO₂/largely crystalline HfO₂ with an oxide layer of 75% Cs and 25% Mg", "family": "dipole layers between amorphous silica and largely crystalline hafnia", "design": {"dopant": "Cs", "codopant": "Mg", "share": 25}, "added_cations_1e14_per_cm2": {"Cs": 5.44, "Mg": 1.81}, "method": "Learned potentials made this structure. NEP89 quenched the two films, and PET-MAD relaxed them, and then, with every mass set to 25 u, melted the middle of the stack at 5000 K, held it at 3200 K for 4.5 ps, cooled it to 1400 K in 9 ps and then to 100 K, and relaxed it. r²SCAN at 500 eV (PAW, Γ point, dipole correction) then relaxed it for up to 12 steps, towards 0.12 eV/Å. Atoms tagged 0 stayed where the potentials put them, and those tagged 2 moved as one body. The undoped stacks' and crystalline oxides' values were calculated beforehand in the DFT code, with the same PAW files. A threshold shift is the vacuum step of a blank, which is the same stack with a layer of HfO₂, less this stack's.", "check_against_measurements": "This method missed its check: for six elements, differences between mean shifts were 0.32 V off, where 0.25 was allowed and predicting no change gives 0.44. That supports a large change's direction, and not its size. The other quantities are unchecked. No measured shift was compared for Cs.", "limits": "There is no silicon channel, gate metal or fixed charge, and the layer was put at the interface by hand. The potentials have no explicit long-range electrostatics. PET-MAD's energies favour large dipoles more than r²SCAN's do, so it probably exaggerates differences between layers. The slab's free faces can set its gap. The melt's height is fixed by an assumed volume for each oxide, which the added thickness mostly repeats.", "note": "This is one small glass. Its step scatters from glass to glass by 0.6 to 1.2 V, depending on the layer, so only the mean of many is a prediction. A state's shares are as the DFT code divides it among the atoms, and another division would give other shares.", "zero_of_the_shifts": "The blank only adds HfO₂ to HfO₂, which should shift nothing, yet its vacuum step lies 0.26 ± 0.05 V from that of the stack with no layer, for an unknown cause. So the zero of these shifts is unsure by about that much, and those from the blank were mostly more negative than the measured ones.", "threshold_shift_of_all_cells_V": {"mean": -1.752, "standard_error": 0.116, "cells": 122, "mean_from_the_stack_with_no_layer": -1.481}, "r2SCAN": {"vacuum_step_hafnia_less_silica_eV": 1.478, "slab_gap_eV": 2.777, "highest_filled_state_shares": {"O": 0.96, "Si": 0.0, "Hf": 0.04, "Mg": 0.0, "Cs": 0.0}, "lowest_empty_state_shares": {"O": 0.72, "Si": 0.25, "Hf": 0.0, "Mg": 0.0, "Cs": 0.02}, "threshold_shift_V": -2.768, "largest_force_left_eV_per_angstrom": 2.13, "dopants": {"Cs": {"effective_coordination_number": 6.36, "oxygen_bond_angstrom": 3.09, "share_of_its_oxygens_on_Si": 0.42, "share_of_its_oxygens_on_Hf": 0.65}, "Mg": {"effective_coordination_number": 3.97, "oxygen_bond_angstrom": 1.946, "share_of_its_oxygens_on_Si": 0.29, "share_of_its_oxygens_on_Hf": 0.86}}, "Si_O_Si_bridges": 47, "oxygens_on_one_Si": 3, "O_O_bonds": 0}, "structure_from_the_learned_potentials": {"cell_angstrom": [10.5, 10.5, 30.0], "elements": "O Si O Si O O O Si Si Si Si O O O O O O O Si O O O O O O O O Si Si O O O Si Si Si Si O O O O O Si O Si Si O O Si O O O Si Si Si O O Si O O O O O O O O O O Si Si O O Si O O O Hf Hf O O O O Hf Hf O O Hf O O O Hf Hf O Hf O O O O O O Hf Hf Hf O Hf Hf O O O O O O O O O Hf Hf Hf O O O O Hf Hf O O O Hf O O Hf O Hf Hf O Hf O O O O Hf O O O O Mg O Cs Cs O O Cs Cs Cs Cs O Mg O", "tags": "0001110010001000011100110010001011000011000011100001111111001111101111101221112211222212211111211122221112111111111222212222221111212121221222221111111111111", "positions_angstrom": [[5.39, 8.342, 5.907], [2.246, 3.444, 5.99], [2.34, 6.485, 7.975], [2.995, 9.47, 11.123], [9.054, 5.167, 10.767], [6.517, 9.088, 12.716], [1.194, 2.421, 5.273], [0.856, 8.887, 6.489], [7.8, 4.25, 10.216], [4.861, 2.137, 6.605], [2.404, 6.354, 6.346], [0.125, 1.775, 7.598], [9.094, 0.061, 10.593], [1.341, 10.381, 6.052], [5.27, 7.155, 8.222], [6.27, 3.005, 6.617], [5.158, 4.375, 8.465], [3.044, 3.839, 9.853], [1.332, 1.462, 11.355], [5.546, 6.711, 12.619], [3.773, 2.955, 5.698], [7.704, 4.504, 8.501], [8.018, 0.922, 12.818], [3.883, 4.782, 12.1], [3.962, 6.274, 5.977], [1.108, 8.76, 8.086], [2.403, 8.27, 10.188], [6.443, 4.4, 7.47], [5.823, 9.786, 6.52], [7.312, 9.922, 5.931], [6.68, 0.392, 10.148], [1.628, 7.661, 5.75], [5.488, 5.089, 12.395], [5.33, 0.932, 10.889], [0.986, 2.712, 8.578], [5.941, 8.342, 9.078], [6.418, 5.698, 6.478], [5.719, 9.681, 8.149], [4.007, 0.07, 10.455], [1.773, 10.424, 11.715], [4.353, 1.982, 8.156], [0.433, 1.247, 6.094], [5.031, 0.62, 6.047], [8.786, 10.09, 6.484], [7.978, 10.069, 9.515], [5.226, 8.207, 10.497], [3.781, 8.805, 12.414], [1.553, 7.498, 8.988], [9.752, 8.802, 6.221], [9.444, 0.815, 5.632], [1.853, 4.984, 5.655], [2.646, 4.039, 11.411], [0.098, 5.142, 10.26], [5.292, 8.204, 12.113], [10.357, 1.782, 11.975], [2.333, 2.561, 12.068], [6.654, 0.123, 13.396], [5.129, 2.49, 10.498], [0.121, 3.906, 9.225], [8.699, 10.322, 8.1], [7.532, 8.485, 9.475], [6.508, 4.75, 11.113], [5.795, 4.42, 13.794], [0.383, 6.631, 9.687], [1.421, 1.69, 9.768], [2.088, 3.343, 7.589], [1.237, 4.88, 11.418], [8.833, 1.406, 11.495], [4.392, 3.186, 9.228], [8.19, 2.698, 10.69], [5.472, 0.892, 12.514], [5.295, 6.881, 6.62], [9.106, 8.097, 18.968], [7.822, 0.614, 24.723], [7.493, 9.364, 22.91], [9.056, 8.699, 20.809], [7.739, 1.677, 19.748], [0.707, 7.862, 20.992], [10.262, 0.619, 24.672], [4.965, 9.37, 22.713], [3.315, 6.926, 16.308], [9.519, 3.858, 18.244], [1.131, 4.114, 23.198], [2.57, 4.113, 24.725], [5.012, 7.619, 24.672], [8.967, 5.864, 24.298], [0.792, 2.664, 18.454], [7.821, 4.114, 24.727], [2.244, 2.364, 22.911], [0.796, 2.467, 20.482], [5.444, 0.686, 16.916], [4.035, 10.254, 20.322], [3.247, 8.326, 17.765], [6.334, 0.584, 21.079], [2.571, 0.613, 24.724], [1.915, 9.693, 18.524], [8.869, 0.026, 20.291], [3.0, 7.577, 19.84], [7.494, 2.365, 22.911], [3.716, 5.863, 24.3], [3.717, 9.362, 24.298], [6.381, 4.116, 23.2], [2.639, 4.931, 18.659], [1.457, 6.065, 19.95], [2.18, 9.384, 20.406], [2.243, 9.364, 22.91], [9.289, 2.935, 20.132], [10.187, 5.474, 19.324], [8.171, 2.348, 17.876], [1.237, 4.321, 21.116], [4.017, 9.875, 16.604], [6.247, 2.98, 20.238], [6.693, 10.464, 14.96], [5.142, 8.269, 18.453], [4.635, 1.798, 20.379], [1.13, 0.614, 23.199], [8.967, 2.365, 24.3], [10.262, 4.119, 24.669], [10.216, 2.371, 22.714], [1.24, 7.063, 17.956], [7.822, 7.614, 24.724], [1.131, 7.614, 23.196], [8.967, 9.364, 24.299], [2.571, 7.613, 24.723], [10.215, 9.373, 22.713], [10.215, 5.873, 22.713], [5.855, 9.349, 19.944], [0.145, 4.897, 16.663], [1.144, 0.54, 21.095], [9.648, 6.762, 17.545], [2.244, 5.863, 22.91], [2.076, 5.44, 16.838], [6.381, 7.614, 23.199], [7.041, 8.02, 20.92], [6.38, 0.614, 23.198], [8.224, 5.306, 17.567], [7.494, 5.863, 22.912], [10.262, 7.619, 24.669], [2.984, 3.778, 16.165], [3.716, 2.363, 24.3], [4.966, 2.37, 22.716], [5.011, 4.118, 24.671], [5.012, 0.616, 24.671], [4.965, 5.873, 22.715], [2.817, 2.936, 18.195], [4.494, 1.82, 18.305], [9.798, 7.882, 13.206], [6.388, 7.44, 15.787], [9.352, 7.757, 15.928], [5.282, 2.072, 15.607], [2.47, 0.81, 14.786], [9.813, 10.381, 17.252], [8.188, 3.264, 15.025], [5.769, 5.59, 19.418], [6.666, 0.109, 18.536], [4.593, 3.709, 15.154], [2.852, 2.526, 20.182]]}, "structure_after_r2SCAN": {"cell_angstrom": [10.5, 10.5, 30.0], "elements": "O Si O Si O O O Si Si Si Si O O O O O O O Si O O O O O O O O Si Si O O O Si Si Si Si O O O O O Si O Si Si O O Si O O O Si Si Si O O Si O O O O O O O O O O Si Si O O Si O O O Hf Hf O O O O Hf Hf O O Hf O O O Hf Hf O Hf O O O O O O Hf Hf Hf O Hf Hf O O O O O O O O O Hf Hf Hf O O O O Hf Hf O O O Hf O O Hf O Hf Hf O Hf O O O O Hf O O O O Mg O Cs Cs O O Cs Cs Cs Cs O Mg O", "tags": "0001110010001000011100110010001011000011000011100001111111001111101111101221112211222212211111211122221112111111111222212222221111212121221222221111111111111", "positions_angstrom": [[5.39, 8.342, 5.907], [2.246, 3.444, 5.99], [2.34, 6.485, 7.975], [3.012, 9.472, 11.12], [9.085, 5.158, 10.779], [6.467, 9.225, 12.702], [1.194, 2.421, 5.273], [0.856, 8.887, 6.489], [7.824, 4.262, 10.183], [4.861, 2.137, 6.605], [2.404, 6.354, 6.346], [0.125, 1.775, 7.598], [9.11, 0.093, 10.562], [1.341, 10.381, 6.052], [5.27, 7.155, 8.222], [6.27, 3.005, 6.617], [5.158, 4.375, 8.465], [3.066, 3.846, 9.854], [1.38, 1.476, 11.345], [5.608, 6.736, 12.569], [3.773, 2.955, 5.698], [7.704, 4.504, 8.501], [8.092, 0.993, 12.8], [3.966, 4.796, 12.085], [3.962, 6.274, 5.977], [1.108, 8.76, 8.086], [2.394, 8.273, 10.174], [6.443, 4.4, 7.47], [5.823, 9.786, 6.52], [7.312, 9.922, 5.931], [6.692, 0.42, 10.101], [1.628, 7.661, 5.75], [5.575, 5.136, 12.288], [5.355, 0.925, 10.908], [0.986, 2.712, 8.578], [5.941, 8.342, 9.078], [6.418, 5.698, 6.478], [5.719, 9.681, 8.149], [4.019, 0.08, 10.453], [1.773, 10.428, 11.682], [4.353, 1.982, 8.156], [0.433, 1.247, 6.094], [5.031, 0.62, 6.047], [8.786, 10.09, 6.484], [7.975, 10.081, 9.518], [5.246, 8.217, 10.494], [3.768, 8.779, 12.389], [1.553, 7.498, 8.988], [9.752, 8.802, 6.221], [9.444, 0.815, 5.632], [1.853, 4.984, 5.655], [2.714, 4.043, 11.431], [0.133, 5.13, 10.278], [5.321, 8.263, 12.136], [10.395, 1.843, 11.907], [2.388, 2.564, 12.063], [6.733, 0.281, 13.569], [5.149, 2.485, 10.491], [0.121, 3.906, 9.225], [8.699, 10.322, 8.1], [7.543, 8.488, 9.447], [6.501, 4.838, 10.931], [6.133, 4.342, 13.519], [0.389, 6.616, 9.674], [1.465, 1.705, 9.75], [2.088, 3.343, 7.589], [1.285, 4.872, 11.416], [8.859, 1.442, 11.468], [4.411, 3.181, 9.242], [8.203, 2.721, 10.649], [5.527, 0.932, 12.496], [5.295, 6.881, 6.62], [9.888, 7.961, 18.202], [8.67, 0.573, 23.885], [8.342, 9.323, 22.071], [9.827, 8.652, 20.017], [8.547, 1.632, 18.931], [1.524, 7.799, 20.149], [11.111, 0.578, 23.834], [5.813, 9.329, 21.875], [4.198, 6.703, 15.572], [10.351, 3.739, 17.437], [1.979, 4.073, 22.36], [3.419, 4.072, 23.886], [5.86, 7.578, 23.833], [9.816, 5.823, 23.46], [1.615, 2.563, 17.655], [8.67, 4.073, 23.889], [3.092, 2.323, 22.072], [1.607, 2.405, 19.697], [6.053, 0.166, 16.317], [4.744, 10.298, 19.572], [3.851, 8.224, 16.901], [7.134, 0.546, 20.272], [3.42, 0.572, 23.886], [2.569, 9.599, 17.724], [9.683, -0.04, 19.467], [3.849, 7.55, 19.0], [8.342, 2.324, 22.073], [4.564, 5.822, 23.461], [4.565, 9.321, 23.46], [7.229, 4.074, 22.361], [3.467, 4.87, 17.896], [2.267, 5.977, 19.196], [2.929, 9.338, 19.593], [3.092, 9.323, 22.072], [10.114, 2.863, 19.323], [11.057, 5.373, 18.497], [8.986, 2.281, 17.056], [2.075, 4.265, 20.294], [4.43, 9.737, 15.691], [7.075, 2.957, 19.366], [7.336, 9.989, 14.881], [5.783, 8.639, 17.52], [5.453, 1.783, 19.521], [1.978, 0.573, 22.361], [9.816, 2.324, 23.462], [11.111, 4.078, 23.83], [11.065, 2.33, 21.876], [2.058, 6.962, 17.072], [8.67, 7.573, 23.886], [1.98, 7.573, 22.358], [9.815, 9.323, 23.461], [3.42, 7.572, 23.884], [11.064, 9.332, 21.874], [11.063, 5.832, 21.875], [6.527, 9.339, 19.291], [0.965, 4.761, 15.838], [1.951, 0.492, 20.266], [10.468, 6.649, 16.772], [3.092, 5.822, 22.072], [2.909, 5.281, 16.052], [7.229, 7.573, 22.36], [7.771, 7.97, 20.105], [7.229, 0.572, 22.36], [9.034, 5.201, 16.813], [8.342, 5.822, 22.074], [11.111, 7.578, 23.831], [3.742, 3.505, 15.544], [4.565, 2.322, 23.462], [5.814, 2.329, 21.878], [5.86, 4.077, 23.833], [5.86, 0.575, 23.832], [5.813, 5.832, 21.876], [3.612, 2.86, 17.466], [5.279, 1.723, 17.387], [9.769, 8.375, 12.563], [7.11, 7.03, 15.25], [10.035, 7.5, 15.118], [6.194, 1.413, 14.66], [2.452, 0.861, 14.935], [9.876, 10.125, 16.332], [9.081, 3.69, 14.136], [6.517, 5.605, 18.668], [7.41, 0.055, 17.876], [5.348, 3.111, 14.723], [3.686, 2.5, 19.386]]}, "run_times": ["melt and quench of 2 cells with the learned potential PET-MAD, 64 runs (157 atoms): 2,923 to 5,324 s each on 4 vCPUs (AMD EPYC, Intel Xeon).", "r²SCAN relaxation, 126 runs (157 atoms): 111 to 1,093 s each on 16 vCPUs (AMD EPYC, Intel Xeon).", "HSE06 single point, 4 runs (157 atoms): 379 to 848 s each on 16 vCPUs (AMD EPYC, Intel Xeon)."]}